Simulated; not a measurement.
{"formula": "LiGdCl4", "space_group": "I4_1/a", "property": "orbital make-up of the electronic states", "method": {"name": "r²SCAN, with Löwdin's projections of the states", "program": "our DFT code", "known_error": "In our tests on 61 crystals, our DFT code and VASP agreed within 0.05 eV on a centre and 1 point on a share nine times in ten, but another choice of orbitals often changes a share by 10 to 60% of itself, and typically moves a centre by 0.1 eV, or by 0.3 for an early metal's d and 0.7 for a metal's p."}, "notes": ["Our DFT code projects the states on free atoms' orbitals, made orthogonal by Löwdin's method, and our own script averages over energy, so counts and shares are approximate.", "A shell's centre is the mean energy of the middle 80% of its filled states, over all its element's atoms, and its marks are the means around their 10% and 90% points. Its count includes its share of the bonds, so a formally empty shell has one too.", "r²SCAN puts Gd's filled 4f states about 3 eV too high, and its empty ones too low.", "Energies are from the valence-band top, and states are counted down to −12 eV, or −17 for Gd 5d and Cl 3p. A shell may have gaps between its marks, so its centre is a mean and needn't be a level. Weight in a distant band can pull a mark far out, and the centre too.", "The shares of the highest filled and the lowest empty state are means over any states that are degenerate with them. Those within 0.3 eV can differ, since a flatter band nearby can outweigh that state.", "The rest of the states lies in shells that aren't named, such as most elements' outer s, or in no orbital, as between the atoms. Most metals' empty p shells aren't projected on, so their neighbours' counts and shares take in part of that weight.", "The d shell of Gd is wide enough to take in part of the neighbours' states, so its weight in the filled states can be too high.", "These states are calculated without spin–orbit coupling, which would split Gd 4f.", "The remaining notes are on the crystal's structure and ground state.", "The gap of a halide in r²SCAN is typically 25 to 35% too narrow, by our tests.", "r²SCAN can choose the wrong magnetic order, or give one to a crystal that really has none."], "caution": "The crystal's structure or ground state is in some doubt; see the notes after the results.", "structure": {"origin_choice": 2, "cell": {"a": 6.465, "c": 13.201}, "sites": [["Li", "4a", 0, 0.25, 0.125], ["Gd", "4b", 0, 0.25, 0.625], ["Cl", "16f", 0.1702, 0.0322, 0.7952]], "relaxed_in": "r²SCAN", "starting_structure": "a measured one from the Crystallography Open Database"}, "values": {"filled_shells": {"Gd 5d": {"electrons_per_atom": 1.6, "centre_eV": null, "lower_mark_eV": null, "upper_mark_eV": -0.9}, "Gd 4f": {"electrons_per_atom": 7.1, "centre_eV": -3.59, "lower_mark_eV": -3.6, "upper_mark_eV": -3.5}, "Cl 3p": {"electrons_per_atom": 5.5, "centre_eV": -1.48, "lower_mark_eV": -2.8, "upper_mark_eV": -0.3}}, "shares_within_0.3_eV_of_the_valence_band_top_percent": {"Cl 3p": 98, "Gd 5d": 1, "the rest": 1}, "shares_within_0.3_eV_of_the_conduction_band_bottom_percent": {"Gd 4f": 98, "Cl 3p": 1, "the rest": 1}, "shares_of_the_highest_filled_state_percent": {"Cl 3p": 98, "Gd 5d": 1}, "shares_of_the_lowest_empty_state_percent": {"Gd 4f": 99, "the rest": 1}, "other_spins_edge_below_the_valence_band_top_eV": 0.02, "other_spins_edge_above_the_conduction_band_bottom_eV": 1.27, "top_and_bottom_have_opposite_spins": true}, "ground_state": {"method": "r²SCAN", "program": "our DFT code", "energy_above_hull_meV_per_atom": 1, "magnetic_order": "ferromagnetic", "kind_of_order_is_decided_in_this_method": false}, "notes_on_the_results": {"notes": ["Part of Gd 5d lies far down, among the s bands, which pull its lower mark down to −13.6 eV, and can pull its centre too, which comes out at −3.73 eV, so neither is given as a value.", "The remaining notes are on the crystal's structure and ground state.", "Learned potentials relaxed some other structures of this formula and put them higher, and DFT didn't calculate them, so one may still be lower.", "The magnetic order is undecided, since the lowest states are too close to rank with confidence."]}, "run_times": {"this_property": ["Our DFT code, r²SCAN single point with density of states (12 atoms, 5×5×5 k-mesh, 10×10×10 k-mesh for the density of states, spin-polarised): 35 s on 16 vCPUs (AMD EPYC)."]}}